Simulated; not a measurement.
{"formula": "AgIn5Te8", "space_group": "F-43m", "property": "band gap", "method": {"name": "HSE06, without phonons or spin–orbit coupling, but for the values that name the coupling", "program": "dft", "known_error": "In our tests HSE06 closed several narrow gaps, of up to 0.3 eV, and an optical one of 0.75 eV. A zero can also be false where the real crystal has a lower symmetry."}, "notes": ["The calculation keeps the crystal's symmetry, so it could miss a gap that needs orbitals or charges to order, or atoms to pair.", "The remaining notes are on the crystal's structure and ground state.", "r²SCAN+rVV10 puts Cu's and Ag's filled d levels too high, so such a compound's gap is typically 0.6 to 1.1 eV too narrow, and can close."], "caution": "The crystal's structure or ground state is in some doubt; see the notes after the results.", "structure": {"cell": {"a": 12.227}, "sites": [["Ag", "4a", 0, 0, 0], ["In", "4c", 0.25, 0.25, 0.25], ["In", "16e", 0.6319, 0.6319, 0.6319], ["Te", "16e", 0.3843, 0.3843, 0.3843], ["Te", "16e", 0.87, 0.87, 0.87]], "relaxed_in": "r²SCAN+rVV10", "starting_structure": "a calculated one from the Alexandria database"}, "values": {"band_gap_eV": 0.0, "band_gap_with_spin_orbit_eV": 0.0}, "measured": ["Measured on AgIn5Te8 (alloy, I-42m): band gap 0.99 eV (UV-vis absorption)."], "ground_state": {"method": "r²SCAN+rVV10", "program": "dft", "energy_above_hull_meV_per_atom": 62, "band_gap_eV": 0.0, "band_gap_with_spin_orbit_eV": 0.0, "magnetic_order": "none"}, "notes_on_the_results": {"notes": ["The valence and conduction bands overlap, by at least 0.27 eV.", "When HSE06 is made self-consistent with spin–orbit coupling, any gap is still under 0.05 eV.", "The remaining notes are on the crystal's structure and ground state.", "The crystal lies 62 meV per atom above another structure of this formula, one from the Materials Project in space group C2.", "Another structure of this formula, one from the Materials Project in space group P-42m, lies 58 meV per atom below the crystal.", "Spin–orbit coupling takes the ground state's density of states at the Fermi level from 0.04 to 0.00 per eV per atom."]}, "run_times": {"this_property": ["HSE06 single point with band energies (14 atoms, 4×4×4 k-mesh, bands at 1 k-point): 54 s on 16 vCPUs (Intel Xeon).", "HSE06 single point (14 atoms, 4×4×4 k-mesh): 82 s on 16 vCPUs (Intel Xeon).", "HSE06+SOC single point with band energies (14 atoms, 4×4×4 k-mesh, bands at 1 k-point): 19 min on 16 vCPUs (Intel Xeon).", "Together these used 5.6 vCPU-hours."]}}